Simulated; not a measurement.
{"formula": "MgNb2O6", "space_group": "Pbcn", "property": "point defect", "of": {"defect": "Ti on Nb's site"}, "method": {"name": "r²SCAN supercell at one k-point, searched from several starting structures in PBEsol, relaxed in VASP, given its energies by single points in our DFT code, corrected for its size, and set against HSE06's band edges, with VASP's changes of energy in a larger supercell of 288 atoms", "program": "VASP 6.6.1 for the supercells' structures, with our DFT code for their energies, our DFT code for the band edges and the permittivity, and pydefect 0.10.1 for the correction", "known_error": "Twenty-four acceptors' levels were 0.26 eV from measured ones on average, and mostly too deep; formation energies were 0.5 eV off for Schottky and Frenkel pairs, nearly all in halides, and a like calculation of neutral oxygen vacancies was 0.8 eV off; those tests had no larger supercell, with which 21 acceptors' error fell from 0.22 to 0.16 eV. All those tests but the oxygen vacancies' had VASP's energies for the supercells, and not our DFT code's. The cells weren't relaxed again in our DFT code, which would usually change the energies only slightly. A capture's relaxation and emission peak are more sensitive to that."}, "notes": ["Charges from +3 to −1 were calculated, in a supercell of 144 atoms whose images lie 11.4 Å apart. There, at one mean-value k-point, away from Γ, VASP relaxed 48 defect structures with PBEsol, and then, with r²SCAN, the best at each charge that the defect held. A relaxation stops, often at its first step in the second functional, once it is predicted to gain under 4 meV more in the first or 8 meV in the second, and that gain is counted. One that runs out of steps may have up to 50 meV left. The size correction (after Kumagai and Oba) uses a static permittivity of 14 to 32 by axis.", "Where Ti has a partly filled d or f shell, its levels are less sure, since r²SCAN misplaces such a shell.", "The remaining notes are on the crystal's structure and ground state.", "In a wide-gap oxide of Ti, V, Nb, Ta, Mo or W, the gap in r²SCAN is typically 0 to 15% below the measured edge of absorption, by our tests."], "structure": {"cell": {"a": 14.218, "b": 5.716, "c": 5.028}, "sites": [["Mg", "4c", 0, 0.1655, 0.25], ["Nb", "8d", 0.1597, 0.3161, 0.748], ["O", "8d", 0.0793, 0.1154, 0.5904], ["O", "8d", 0.0958, 0.3948, 0.0714], ["O", "8d", 0.2444, 0.375, 0.4202]], "relaxed_in": "r²SCAN", "starting_structure": "a measured one from the Crystallography Open Database"}, "values": {"host_band_gap_eV": 5.2, "stable_charges": [3, 2, 1, -1], "transition_levels": [{"charges": "+3/+2", "above_valence_band_eV": 0.76, "below_conduction_band_eV": 4.44}, {"charges": "+2/+1", "above_valence_band_eV": 0.81, "below_conduction_band_eV": 4.39}, {"charges": "+1/-1", "above_valence_band_eV": 1.31, "below_conduction_band_eV": 3.89}], "formation_energy_with_fermi_level_at_valence_band_top_eV": {"+3": -1.19, "+2": -0.43, "+1": 0.39, "0": 1.98, "-1": 3.0}, "formation_energy_with_fermi_level_in_mid_gap_eV": 0.4, "growth_for_these_energies": {"favours_the_defect": "most", "chemical_potentials_from_elements_at_0_K_eV": {"Ti": -7.78, "Nb": -7.6}, "in_equilibrium_with": ["O₂ gas at 1000 K and 1 bar", "solid MgTi₂O₅ from the Materials Project"]}, "unpaired_electrons": {"+3": 0, "+2": 1, "+1": 0, "-1": 0}, "capture_of_a_carrier": {"charge_before": 0, "captures": "electron", "zero_phonon_line_eV": 4.17, "relaxation_energy_eV": null, "mean_phonon_energy_meV": null, "huang_rhys_factor": null, "classical_barrier_to_nonradiative_capture_eV": null, "emission_peak_if_radiative_eV": null, "emission_width_at_300_K_eV": null}}, "ground_state": {"method": "r²SCAN", "program": "our DFT code", "energy_above_hull_meV_per_atom": 0, "magnetic_order": "none"}, "notes_on_the_results": {"notes": ["Aligned by the mean electrostatic potential, HSE06's valence-band top lies 0.74 eV below r²SCAN's, and its conduction-band bottom 0.42 eV above r²SCAN's, whose gap is 4.05 eV with the supercell's settings. Unless it is said below, a deep level stays put while those edges move, so its depth changes by that edge's shift.", "The formation energies and levels are from single points in our DFT code with r²SCAN, at the same k-point, on the structures that VASP relaxed: the perfect cell's and the defect's at charges of +3, +2, +1, 0 and −1. The elements' energies are our DFT code's too, as the chemical potentials are. The structures, the spins, the orbitals that decide which states count, the changes in the larger supercell and the relaxation that follows a capture are VASP's. So are r²SCAN's own gap and band edges above, and the energy by which the perfect crystal traps a carrier, which therefore compares only roughly with the energies here.", "With r²SCAN, VASP also relaxed the states that are stable or nearly so in a larger supercell, of 288 atoms whose images lie 15.2 Å apart, and corrected them likewise. That changed their energies by −0.03 eV at +3, −0.04 eV at +2, −0.04 eV at +1, −0.01 eV at 0 and −0.02 eV at −1. The results include those changes, while the structures, the relaxation that follows a capture and any other state's energy are the first cell's. Counting from the valence-band top, the first cell alone gave (+3/+2) at 0.77 eV; (+2/+1) at 0.80 eV; (+1/−1) at 1.30 eV.", "The level (+1/−1) takes more than one electron at once (negative U), and there the charge 0 lies 0.28 eV higher.", "At a charge of −1, it has 5 O at 1.75 to 2.07 Å, where Nb had 5 O at 1.80 to 2.08 Å. At a charge of +1, it has 6 O at 1.84 to 2.18 Å, where Nb had 5 O at 1.80 to 2.08 Å, and lies 0.4 Å off the site, and one O atom has moved 1.1 Å off its site, and two O have formed a bond of 1.49 Å. At a charge of +2, with one unpaired electron and 45% of the atoms' spin on one O, it has 6 O at 1.80 to 2.25 Å, where Nb had 5 O at 1.80 to 2.08 Å, and lies 0.5 Å off the site, and one O atom has moved 1.2 Å off its site, and two O have formed a bond of 1.40 Å. At a charge of +3, it has 6 O at 1.83 to 2.22 Å, where Nb had 5 O at 1.80 to 2.08 Å, and lies 0.6 Å off the site, and one O atom has moved 1.7 Å off its site, and two O have formed a bond of 1.45 Å.", "At a charge of 0 the defect can capture an electron from the conduction-band bottom, which frees 4.17 eV. The energy that the atoms then give to phonons is too sensitive to the small forces that were left on the initial structure, so it isn't given, and nor is what follows from it. Any error in HSE06's gap passes into these energies. This capture is at the level (0/−1), 1.02 eV above the valence-band top and 4.17 eV below the conduction-band bottom. That isn't among the levels above, since the state at a charge of 0 misses being stable by 0.28 eV where it comes nearest. In that state, with one unpaired electron and 63% of the atoms' spin on one O, it has 5 O at 1.74 to 2.09 Å, where Nb had 5 O at 1.80 to 2.08 Å. Transitions within Ti's own d or f shells weren't calculated. The electron is taken from its band's edge, though by this method it first traps itself in this crystal, by 0.65 eV, which would lower the zero-phonon line by as much.", "O₂ is taken as no richer than at 1000 K and 1 bar, and all else is at 0 K. With the Fermi level less than 0.40 eV above the valence-band top, or less than 2.20 eV below the conduction-band bottom, its energy is below zero, so it would form until it had pushed the Fermi level back.", "By this method, the last hole at a charge of +3 is bound hardly more deeply, if at all, than one that traps itself in the perfect crystal, which gains 0.61 eV with its self-interaction avoided. So it may belong or pass to the host, and that charge may not be stable. The charge +2 is stable by only 0.03 eV, which is within this method's error, so it may not be stable at all. This Ti has no valence electron left to give once the defect's charge is −1, so at +1 and +3 the further holes are on the host's atoms. Only the nearest neighbours are listed, so longer bonds may be left out. In such a compound of Nb, HSE06's gap may be too wide as well as too narrow, and the levels' depths err with it. The edges' error also passes into the formation energies of charged states, and of those with a shallow or localised carrier."]}, "run_times": {"this_property": ["Our DFT code, r²SCAN single point (36 atoms, 24 k-points): 10 s on 4 vCPUs (AMD EPYC 9R45).", "Our DFT code, HSE06 single point with band energies (36 atoms, 18 k-points, bands at 6 k-points): 3.7 min on 16 vCPUs (AMD EPYC).", "Our DFT code, r²SCAN single point with band energies (36 atoms, 50 k-points, bands at 4 k-points): 7 s on 16 vCPUs (AMD EPYC).", "Our DFT code, r²SCAN DFPT Γ-point phonons, permittivity and Born charges with their ground state (36 atoms, 24 k-points, further k-points of its own for the field's response): 1.8 min on 16 vCPUs (Intel Xeon).", "pydefect, finite-size charge corrections, 54 runs: 2 to 5 s each on 4 vCPUs, summing to 2.6 min.", "Our DFT code, r²SCAN single point, 6 runs (144 atoms, 1 k-point): from 57 s (charged cell) to 2.7 min on 4 vCPUs (Intel Xeon), summing to 10 min.", "Its runs, timed or not, include those on the perfect crystal, and any on an element, but not those behind its hull of competing phases."]}}